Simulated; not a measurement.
{"formula": "U4PSe3", "space_group": "P2/m", "property": "electric field gradients and quadrupole couplings", "method": {"name": "r²SCAN", "program": "dft", "known_error": "In our tests on 74 crystals, none a known magnet or with a U, 83 quadrupole couplings lay typically 10% from the measured ones, but small ones can be far off, and in four salts with nearly degenerate d orbitals Fe's Mössbauer splittings were mostly 1.6 to 3 times too large."}, "notes": ["The gradients are for atoms at rest. Vzz is the tensor's principal value of largest size. A site's number counts its element's sites in the structure's order.", "Spin–orbit coupling is left out, which can move the gradients at and beside U. In our tests it moved some heavy elements' by next to nothing, and Bi's in Bi₂Se₃ by over half.", "The gradients are those of the magnetic state, whose order, uneven filling of the orbitals or slight distortion can give a site a gradient or an asymmetry that the structure's symmetry forbids. Where it makes a site's atoms differ, the largest is given.", "The remaining notes are on the crystal's structure and ground state.", "A partly filled 5f shell has several states in r²SCAN, and a calculation can end in one that is up to 0.1 eV per atom above the lowest, with another gap and another ranking of the magnetic orders. In our tests, r²SCAN's volumes for metals with moments on uranium ran from 4% too small to 7% too large. An order of the 5f electrons can distort a crystal far more here than it really does: in our tests it strained a cubic one by 3.5%.", "DFT can miss strong correlation in the 5f bands of uranium, so the real states at the Fermi level may be quite different.", "r²SCAN can give a metal moments that are too large, or that the real one lacks, and can choose the wrong order."], "caution": "Some of these results are doubtful; see the notes after them.", "structure": {"cell": {"a": 6.928, "b": 3.981, "c": 7.503, "beta": 107.69}, "sites": [["U", "2m", 0.2449, 0, 0.757], ["U", "2n", 0.2398, 0.5, 0.2389], ["P", "1a", 0, 0, 0], ["Se", "1e", 0.5, 0.5, 0], ["Se", "1f", 0, 0.5, 0.5], ["Se", "1g", 0.5, 0, 0.5]], "relaxed_in": "r²SCAN", "starting_structure": "a calculated one from the Alexandria database"}, "values": {"sites": {"U1": {"Vzz_1e21_V_per_m2": null}, "U2": {"Vzz_1e21_V_per_m2": null}, "P": {"Vzz_1e21_V_per_m2": -0.3, "asymmetry": 0.5, "Vzz_axis": "at 47° to its shortest bond (to U)"}, "Se1": {"Vzz_1e21_V_per_m2": -0.9, "asymmetry": 0.83}, "Se2": {"Vzz_1e21_V_per_m2": -0.66, "asymmetry": 0.75}, "Se3": {"Vzz_1e21_V_per_m2": 0.31, "asymmetry": 0.46}}}, "ground_state": {"method": "r²SCAN", "program": "dft", "energy_above_hull_meV_per_atom": 0, "magnetic_order": "antiferromagnetic"}, "notes_on_the_results": {"notes": ["In 10²¹ V/m², Vzz comes out as −8.43 (asymmetry 0.11) at U1 and +5.05 (asymmetry 0.01) at U2. That isn't given as a value, since the f shell may be partly filled, and this calculation can't be relied on for which of its orbitals are filled.", "At P, a coarser mesh of k-points changes the gradient by 5%.", "By Löwdin's projections, P's p orbital along the axis of Vzz holds 1.23 electrons, and the two across it 1.23 each on average. These counts move charge from anions to cations, so they compare only between sites with like neighbours, and to about 0.03 electron. In our tests an imbalance of under 0.2 electron followed the gradient poorly.", "At Se1, Se2 and Se3, a coarser mesh of k-points may change the gradient by up to a quarter, or by 0.04 × 10²¹ V/m² where it is small.", "Where the asymmetry is near 1, Vzz's sign and axis say little.", "The remaining notes are on the crystal's structure and ground state.", "The crystal's relaxation began in space group Cmmm with 8 atoms in the primitive cell, and didn't keep that symmetry.", "The ground state's moments on uranium are the spins alone, without the orbital moments that spin–orbit coupling brings. The real moments on uranium, and their order, may be quite different, and in many such metals they vanish.", "The pattern of the opposed spins is in doubt, since the order that was lowest in rougher runs seems to lack a change of structure by which the ground state gained.", "Against the structure on which the magnetic orders were first compared, the lowest one's relaxation strains the crystal by up to 4.5%."]}, "run_times": {"this_property": ["r²SCAN single point with electric field gradients, 2 runs (16 atoms, spin-polarised): 5.4 min (240 k-points) and 7.4 min (486 k-points) on 16 vCPUs (Intel Xeon).", "r²SCAN single point (16 atoms, 320 k-points, spin-polarised): 6.9 min on 16 vCPUs (Intel Xeon).", "Together these used 5.2 vCPU-hours."]}}